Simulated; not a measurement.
{"material": "amorphous AlBN₂ on InGaAs₂", "family": "amorphous insulators on silicon, germanium and other cubic channels", "design": {"channel": "InGaAs2", "host": "B", "guest": "Al", "share": 0.5, "nitrogen": 1}, "what": "one cell of amorphous AlBN₂", "formula": "Al37B37N74", "method": "Quenched from the melt with the learned potential PET-MAD, which also gave the vibrations, and relaxed with its cell in r²SCAN (our DFT code). The gap with vibrations is from one snapshot, so its difference from the gap at rest is noisy. A gap is at Γ. It passes over one filled level for every 20 anions, and up to as many empty ones that are spread over fewer than ten atoms. The optical permittivity is from r²SCAN in VASP.", "check_against_measurements": {"summary": "This method failed its check, against internal photoemission from one group on 12 channels and photoemission from seven groups on silicon. Between channels, a change in the insulator's conduction edge over the channel's valence edge was 0.68 eV off (root mean square), where 0.5 was allowed and predicting no change gives 0.70. A change of insulator was 0.69 eV off for electrons, against 0.64, and 0.87 for holes, against 0.92. Without silica, both were about twice as far off as predicting no change. Against internal photoemission, the conduction edges of insulators other than silica lay 0.5 eV too low on silicon, on average, and 0.5 eV too high on germanium. Barriers for holes were 0.7 eV too high on average, and Al₂O₃'s and HfO₂'s on silicon 0.9 to 2.3 eV too high. Nine of the alloy channels weren't compared, SiGe among them. The channel's gap, which the barrier for electrons subtracts, is unchecked, as are the density, the permittivity and the bonds.", "properties": {}}, "caveats": ["By our own rule, a cell is partly crystallised if its cations' strongest Bragg peak is over half a perfect crystal's. Glassy ones have 0.15 to 0.4 of it, and some lie between.", "The hybrid's gaps of these glasses can miss those of real films by about 2 eV either way. Silica's is 9.9 eV against a measured 8.9 (Afanas'ev and Stesmans, 2000)."], "quench_ps": 13.8, "partly_crystallised": false, "density_g_cm3": 2.597, "optical_permittivity_zz": 3.925, "gap_ev": {"r2scan": 3.311, "hse06": 4.142, "dielectric_dependent_pbe0": 4.946, "dielectric_dependent_pbe0_with_vibrations": 4.606}, "cations": {"Al": {"anions_around": 4.108, "median_bond_angstrom": 1.892}, "B": {"anions_around": 2.973, "median_bond_angstrom": 1.463}}, "largest_force_left_ev_angstrom": 0.047, "structure_from_learned_potential": {"lattice_angstrom": [[11.589, 0.0, 0.0], [0.0, 11.589, 0.0], [0.0, 0.0, 11.589]], "sites_fractional": [["B", 0.9679, 0.7383, 0.7476], ["Al", 0.8018, 0.9871, 0.5449], ["B", 0.0609, 0.6556, 0.1736], ["N", 0.5881, 0.1917, 0.028], ["N", 0.7456, 0.5062, 0.739], ["B", 0.6908, 0.3847, 0.3097], ["N", 0.0892, 0.6984, 0.7225], ["B", 0.1172, 0.4642, 0.7425], ["N", 0.6436, 0.2703, 0.6988], ["Al", 0.9721, 0.5163, 0.9872], ["Al", 0.752, 0.3551, 0.7781], ["Al", 0.0175, 0.318, 0.322], ["N", 0.0846, 0.5438, 0.3418], ["Al", 0.8105, 0.2066, 0.5033], ["Al", 0.3901, 0.8331, 0.6498], ["Al", 0.1941, 0.8816, 0.2459], ["N", 0.8787, 0.0046, 0.2187], ["B", 0.6856, 0.723, 0.2953], ["N", 0.7488, 0.1143, 0.8978], ["N", 0.1926, 0.9226, 0.9605], ["N", 0.814, 0.0726, 0.4196], ["N", 0.8398, 0.5237, 0.4941], ["N", 0.0309, 0.1694, 0.3562], ["N", 0.7357, 0.3795, 0.1904], ["Al", 0.5985, 0.0687, 0.1317], ["N", 0.1328, 0.9519, 0.3798], ["N", 0.4973, 0.1953, 0.3399], ["N", 0.3366, 0.3517, 0.4552], ["Al", 0.842, 0.7146, 0.0951], ["B", 0.85, 0.3355, 0.9421], ["Al", 0.2165, 0.556, 0.997], ["N", 0.7485, 0.863, 0.8482], ["B", 0.1141, 0.6382, 0.8393], ["N", 0.8995, 0.8713, 0.0272], ["N", 0.9457, 0.6786, 0.2037], ["B", 0.4112, 0.4756, 0.1297], ["B", 0.6935, 0.2068, 0.9547], ["N", 0.7188, 0.8514, 0.5856], ["Al", 0.2005, 0.4359, 0.4], ["N", 0.0893, 0.517, 0.8573], ["Al", 0.5159, 0.1207, 0.8959], ["N", 0.5813, 0.6264, 0.8427], ["Al", 0.0607, 0.835, 0.9687], ["Al", 0.0638, 0.8681, 0.5013], ["Al", 0.0042, 0.9471, 0.7187], ["B", 0.1851, 0.2302, 0.0145], ["Al", 0.4625, 0.5921, 0.9626], ["Al", 0.8739, 0.5389, 0.6487], ["B", 0.0704, 0.4759, 0.2216], ["B", 0.4401, 0.9059, 0.1847], ["N", 0.2244, 0.1327, 0.7689], ["Al", 0.4939, 0.3028, 0.7145], ["N", 0.5332, 0.7907, 0.7085], ["B", 0.0943, 0.2013, 0.456], ["N", 0.1333, 0.9964, 0.1532], ["Al", 0.6452, 0.9034, 0.7242], ["B", 0.6439, 0.8445, 0.129], ["Al", 0.2812, 0.8066, 0.8976], ["Al", 0.1158, 0.613, 0.5734], ["N", 0.2468, 0.3221, 0.0496], ["N", 0.3995, 0.1921, 0.646], ["B", 0.8333, 0.8052, 0.6173], ["B", 0.8241, 0.3988, 0.4859], ["N", 0.1585, 0.7, 0.9379], ["N", 0.2595, 0.5691, 0.5157], ["Al", 0.0298, 0.039, 0.2674], ["N", 0.2343, 0.4331, 0.7142], ["B", 0.5182, 0.7321, 0.8177], ["N", 0.4423, 0.7646, 0.9204], ["B", 0.1758, 0.7984, 0.7032], ["Al", 0.3285, 0.4441, 0.5836], ["N", 0.576, 0.0592, 0.704], ["N", 0.2844, 0.7765, 0.7453], ["N", 0.0151, 0.0798, 0.7957], ["N", 0.7565, 0.3326, 0.4081], ["N", 0.0756, 0.7184, 0.4614], ["B", 0.8602, 0.8551, 0.9001], ["N", 0.8937, 0.3296, 0.5671], ["B", 0.105, 0.6672, 0.354], ["N", 0.0902, 0.547, 0.1079], ["Al", 0.4372, 0.7877, 0.3648], ["B", 0.2513, 0.3577, 0.1753], ["N", 0.9668, 0.8305, 0.8326], ["N", 0.5784, 0.4378, 0.3298], ["N", 0.3998, 0.7526, 0.515], ["B", 0.1598, 0.0156, 0.0353], ["N", 0.3222, 0.085, 0.375], ["Al", 0.63, 0.3555, 0.0723], ["N", 0.4123, 0.2398, 0.8502], ["N", 0.1547, 0.719, 0.2417], ["N", 0.8949, 0.3067, 0.8301], ["B", 0.6674, 0.149, 0.684], ["N", 0.3537, 0.5852, 0.0971], ["N", 0.9233, 0.8921, 0.5877], ["N", 0.4635, 0.0243, 0.2094], ["N", 0.7513, 0.6337, 0.3527], ["N", 0.8544, 0.6263, 0.9627], ["N", 0.1397, 0.9028, 0.6434], ["N", 0.9389, 0.4332, 0.2458], ["N", 0.59, 0.7629, 0.3682], ["B", 0.4197, 0.0937, 0.3025], ["N", 0.5191, 0.8415, 0.1088], ["Al", 0.5938, 0.5437, 0.6922], ["N", 0.7082, 0.9489, 0.095], ["B", 0.6064, 0.1658, 0.3153], ["N", 0.0334, 0.48, 0.6414], ["Al", 0.9044, 0.5765, 0.325], ["Al", 0.3133, 0.6742, 0.2198], ["B", 0.7358, 0.5888, 0.4667], ["N", 0.6913, 0.1181, 0.2561], ["N", 0.3631, 0.3949, 0.2117], ["N", 0.3927, 0.6234, 0.3508], ["N", 0.3406, 0.5038, 0.8919], ["Al", 0.228, 0.0359, 0.6421], ["N", 0.7198, 0.3304, 0.9429], ["N", 0.7854, 0.1126, 0.6496], ["B", 0.797, 0.0624, 0.2987], ["N", 0.9069, 0.3814, 0.0415], ["N", 0.1778, 0.1243, 0.5134], ["B", 0.1241, 0.1163, 0.8423], ["N", 0.3495, 0.8381, 0.2411], ["Al", 0.3281, 0.1977, 0.4948], ["N", 0.1528, 0.3707, 0.2484], ["Al", 0.7495, 0.6281, 0.8467], ["N", 0.6253, 0.5974, 0.5355], ["B", 0.4579, 0.0708, 0.6553], ["N", 0.3791, 0.9862, 0.6234], ["Al", 0.3829, 0.3574, 0.9592], ["Al", 0.4481, 0.3536, 0.3386], ["Al", 0.5527, 0.5837, 0.3786], ["N", 0.8665, 0.701, 0.6858], ["N", 0.4991, 0.4424, 0.0444], ["N", 0.0905, 0.3318, 0.4796], ["Al", 0.6903, 0.9751, 0.9399], ["B", 0.3367, 0.4708, 0.7748], ["N", 0.4473, 0.4567, 0.6962], ["B", 0.8376, 0.9467, 0.1178], ["B", 0.0096, 0.3745, 0.5655], ["B", 0.3308, 0.1888, 0.7621], ["N", 0.1411, 0.1328, 0.9735], ["Al", 0.8752, 0.1536, 0.7959], ["B", 0.2118, 0.0445, 0.4134], ["N", 0.5269, 0.9708, 0.9346], ["B", 0.3454, 0.6476, 0.4674], ["Al", 0.5914, 0.7555, 0.54], ["B", 0.856, 0.3937, 0.1558], ["B", 0.4941, 0.8623, 0.9857], ["N", 0.7079, 0.7519, 0.1771]]}, "structure_after_r2scan": {"lattice_angstrom": [[11.373, 0.061, 0.152], [0.061, 11.865, -0.089], [0.152, -0.089, 11.54]], "sites_fractional": [["B", 0.9734, 0.7389, 0.7405], ["Al", 0.8037, 0.989, 0.5438], ["B", 0.0631, 0.6513, 0.1751], ["N", 0.577, 0.197, 0.0308], ["N", 0.7504, 0.5003, 0.732], ["B", 0.6929, 0.3806, 0.3105], ["N", 0.0978, 0.696, 0.7215], ["B", 0.1127, 0.4673, 0.7409], ["N", 0.6514, 0.2673, 0.6825], ["Al", 0.9737, 0.5132, 0.988], ["Al", 0.786, 0.3474, 0.7236], ["Al", 0.0095, 0.3138, 0.3183], ["N", 0.0862, 0.5445, 0.3394], ["Al", 0.8072, 0.2068, 0.5034], ["Al", 0.394, 0.838, 0.653], ["Al", 0.1903, 0.8803, 0.2495], ["N", 0.8756, 0.9993, 0.222], ["B", 0.6839, 0.7302, 0.2985], ["N", 0.7401, 0.1182, 0.8988], ["N", 0.1944, 0.9176, 0.9685], ["N", 0.7994, 0.0744, 0.42], ["N", 0.8389, 0.5235, 0.4872], ["N", 0.0204, 0.1698, 0.3614], ["N", 0.7362, 0.375, 0.1908], ["Al", 0.5925, 0.0728, 0.1288], ["N", 0.1286, 0.9541, 0.3845], ["N", 0.4882, 0.1995, 0.3283], ["N", 0.3295, 0.3491, 0.4552], ["Al", 0.8414, 0.714, 0.096], ["B", 0.8451, 0.3354, 0.9352], ["Al", 0.2183, 0.562, 0.9983], ["N", 0.7521, 0.8763, 0.8445], ["B", 0.1158, 0.6388, 0.8384], ["N", 0.8986, 0.8657, 0.0273], ["N", 0.9447, 0.6754, 0.2043], ["B", 0.4085, 0.4843, 0.1311], ["B", 0.6867, 0.2138, 0.9549], ["N", 0.7223, 0.8551, 0.5829], ["Al", 0.1967, 0.4321, 0.3951], ["N", 0.0841, 0.5228, 0.8543], ["Al", 0.5169, 0.1205, 0.895], ["N", 0.5771, 0.6211, 0.8384], ["Al", 0.0604, 0.8328, 0.9672], ["Al", 0.0692, 0.8657, 0.5039], ["Al", 0.0052, 0.9453, 0.7217], ["B", 0.1959, 0.219, 0.0226], ["Al", 0.4605, 0.5899, 0.9612], ["Al", 0.8735, 0.5556, 0.6412], ["B", 0.0705, 0.4725, 0.2206], ["B", 0.4367, 0.9083, 0.1889], ["N", 0.2262, 0.1312, 0.7721], ["Al", 0.4985, 0.2999, 0.7077], ["N", 0.5389, 0.7916, 0.7108], ["B", 0.085, 0.2032, 0.46], ["N", 0.1338, 0.9975, 0.1611], ["Al", 0.6482, 0.9061, 0.7242], ["B", 0.6425, 0.8495, 0.1317], ["Al", 0.2846, 0.8044, 0.9035], ["Al", 0.1207, 0.6147, 0.573], ["N", 0.2606, 0.3071, 0.057], ["N", 0.4008, 0.1905, 0.6416], ["B", 0.8388, 0.8122, 0.6122], ["B", 0.8213, 0.4009, 0.4853], ["N", 0.159, 0.6992, 0.9384], ["N", 0.2673, 0.5694, 0.5157], ["Al", 0.0246, 0.038, 0.2746], ["N", 0.2318, 0.4309, 0.713], ["B", 0.5222, 0.7323, 0.818], ["N", 0.4483, 0.7662, 0.9234], ["B", 0.182, 0.7976, 0.7056], ["Al", 0.3292, 0.4442, 0.5814], ["N", 0.5788, 0.061, 0.705], ["N", 0.29, 0.7804, 0.7514], ["N", 0.0161, 0.0718, 0.8068], ["N", 0.7614, 0.3322, 0.4076], ["N", 0.0836, 0.7182, 0.4624], ["B", 0.8597, 0.8556, 0.8971], ["N", 0.882, 0.3356, 0.5781], ["B", 0.1084, 0.6657, 0.3537], ["N", 0.0923, 0.5431, 0.1074], ["Al", 0.4419, 0.7912, 0.371], ["B", 0.2519, 0.3574, 0.1759], ["N", 0.9693, 0.8268, 0.8295], ["N", 0.5778, 0.4322, 0.3351], ["N", 0.399, 0.7539, 0.5198], ["B", 0.1619, 0.0111, 0.0428], ["N", 0.3153, 0.0899, 0.3767], ["Al", 0.6265, 0.3539, 0.0778], ["N", 0.4163, 0.2406, 0.8462], ["N", 0.1555, 0.7182, 0.2408], ["N", 0.8961, 0.2994, 0.8249], ["B", 0.6729, 0.1475, 0.682], ["N", 0.3554, 0.5928, 0.0962], ["N", 0.9278, 0.8995, 0.5868], ["N", 0.4563, 0.0255, 0.2062], ["N", 0.7399, 0.6277, 0.346], ["N", 0.8476, 0.617, 0.9683], ["N", 0.1462, 0.8995, 0.6459], ["N", 0.9382, 0.4322, 0.242], ["N", 0.5978, 0.7815, 0.3773], ["B", 0.4121, 0.0964, 0.2989], ["N", 0.5165, 0.8424, 0.1102], ["Al", 0.5936, 0.5398, 0.6881], ["N", 0.7063, 0.9507, 0.0958], ["B", 0.6006, 0.1693, 0.3095], ["N", 0.0297, 0.4848, 0.6386], ["Al", 0.8998, 0.5717, 0.3193], ["Al", 0.3196, 0.6806, 0.2226], ["B", 0.733, 0.588, 0.4633], ["N", 0.6889, 0.1212, 0.2506], ["N", 0.3542, 0.4132, 0.2179], ["N", 0.4042, 0.632, 0.3495], ["N", 0.339, 0.497, 0.8937], ["Al", 0.2281, 0.0354, 0.6434], ["N", 0.7171, 0.3301, 0.9469], ["N", 0.7947, 0.1108, 0.6514], ["B", 0.7892, 0.0612, 0.2982], ["N", 0.9078, 0.3804, 0.0337], ["N", 0.168, 0.1266, 0.5191], ["B", 0.1261, 0.1116, 0.8495], ["N", 0.3494, 0.841, 0.2508], ["Al", 0.3214, 0.2, 0.4959], ["N", 0.147, 0.3633, 0.2464], ["Al", 0.737, 0.5866, 0.8664], ["N", 0.6242, 0.6004, 0.5356], ["B", 0.4613, 0.0717, 0.652], ["N", 0.3838, 0.9868, 0.6223], ["Al", 0.39, 0.354, 0.961], ["Al", 0.4426, 0.3545, 0.3365], ["Al", 0.5598, 0.5795, 0.3741], ["N", 0.8786, 0.7091, 0.6685], ["N", 0.4987, 0.4451, 0.0467], ["N", 0.0805, 0.333, 0.4787], ["Al", 0.6906, 0.9801, 0.9416], ["B", 0.3348, 0.4644, 0.7753], ["N", 0.4488, 0.4512, 0.6938], ["B", 0.8362, 0.9431, 0.1199], ["B", 0.0035, 0.3791, 0.5684], ["B", 0.3329, 0.1891, 0.7615], ["N", 0.1468, 0.1262, 0.9807], ["Al", 0.874, 0.148, 0.8011], ["B", 0.2045, 0.0478, 0.4163], ["N", 0.5245, 0.9741, 0.9395], ["B", 0.3513, 0.6501, 0.4695], ["Al", 0.5956, 0.7581, 0.5423], ["B", 0.8571, 0.3917, 0.1504], ["B", 0.4938, 0.8662, 0.9873], ["N", 0.7072, 0.7593, 0.1802]]}, "run_times": ["r²SCAN and HSE06 on the channel's crystal in our DFT code (8 atoms): 279 s on 16 vCPUs (AMD EPYC).", "melt, quench and vibrations of the glass with PET-MAD, 6 runs (148 atoms): 2,502 to 3,909 s each on 4 vCPUs (AMD EPYC, Intel Xeon).", "r²SCAN relaxation of the glass in our DFT code, 6 runs (148 atoms): 142 to 265 s each on 16 vCPUs (AMD EPYC, Intel Xeon).", "levels of the glass in our DFT code, once with HSE06 and twice with dielectric-dependent PBE0, 6 runs (148 atoms): 156 to 377 s each on 16 vCPUs (AMD EPYC, Intel Xeon).", "melt and quench of the insulator on the channel with PET-MAD, 10 runs (308 atoms): 1,417 to 2,510 s each on 16 vCPUs (AMD EPYC).", "r²SCAN relaxation of the stack in our DFT code, 10 runs (308 atoms): 220 to 495 s each on 16 vCPUs (AMD EPYC, Intel Xeon)."]}